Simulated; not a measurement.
{"formula": "Na2VSiO4(CO3)", "space_group": "P2_1/m", "property": "orbital make-up of the electronic states", "method": {"name": "r²SCAN+U (U = 1 eV on V), with Löwdin's projections of the states", "program": "our DFT code", "known_error": "In our tests on eleven compounds of Cr to Ni, VASP's U, which acts on other orbitals than our DFT code's, gave the d states 1 to 9 points more of the valence edge, in one made the lowest empty state another band's, and moved the d states' centre up by up to 0.4 eV and the anion's p down by up to 0.6 in the five where those were compared, while another choice of orbitals often changes a share by 10 to 60% of itself."}, "notes": ["Our DFT code projects the states on free atoms' orbitals, made orthogonal by Löwdin's method, and our own script averages over energy, so counts and shares are approximate.", "A shell's centre is the mean energy of the middle 80% of its filled states, over all its element's atoms, and its marks are the means around their 10% and 90% points. Its count includes its share of the bonds, so a formally empty shell has one too.", "What a shell has below the lowest energy that is counted, as in the 2s bands of N, O and F, is left out, so its count can be short.", "Energies are from the valence-band top, and states are counted down to −12 eV. A shell may have gaps between its marks, so its centre is a mean and needn't be a level. Weight in a distant band can pull a mark far out, and the centre too.", "The U lowers the filled states of the shell that it acts on and raises the empty ones, so these figures depend on its size.", "The shares of the highest filled and the lowest empty state are means over any states that are degenerate with them. Those within 0.3 eV can differ, since a flatter band nearby can outweigh that state.", "The rest of the states lies in shells that aren't named, such as most elements' outer s, or in no orbital, as between the atoms. Most metals' empty p shells aren't projected on, so their neighbours' counts and shares take in part of that weight.", "The remaining notes are on the crystal's structure and ground state.", "r²SCAN+U can choose the wrong magnetic order, or give one to a crystal that really has none.", "A U can give moments to a compound with one d electron that really has none, as it does the metal SrVO₃, and VO₂, whose ions really pair."], "caution": "The crystal's structure or ground state is in some doubt; see the notes after the results.", "structure": {"cell": {"a": 5.296, "b": 6.536, "c": 8.883, "beta": 92.44}, "sites": [["Na", "4f", 0.2319, 0.001, 0.2797], ["V", "2e", 0.2029, 0.25, 0.8581], ["Si", "2e", 0.7289, 0.25, 0.0683], ["C", "2e", 0.2782, 0.25, 0.5831], ["O", "2e", 0.0541, 0.25, 0.6367], ["O", "2e", 0.3227, 0.25, 0.4469], ["O", "2e", 0.4241, 0.25, 0.0201], ["O", "2e", 0.456, 0.25, 0.6904], ["O", "2e", 0.8724, 0.25, 0.9072], ["O", "4f", 0.1984, 0.5468, 0.838]], "relaxed_in": "r²SCAN+U (U = 1 eV on V)", "starting_structure": "a calculated one from the Materials Project"}, "values": {"filled_shells": {"V 3d": {"electrons_per_atom": 2.9, "centre_eV": -3.73, "lower_mark_eV": -7.1, "upper_mark_eV": -0.2}, "Si 3p": {"electrons_per_atom": 0.9, "centre_eV": -5.3, "lower_mark_eV": -6.4, "upper_mark_eV": -2.7}, "C 2p": {"electrons_per_atom": 1.4, "centre_eV": -7.12, "lower_mark_eV": -7.7, "upper_mark_eV": -5.9}, "O 2p": {"electrons_per_atom": 5.0, "centre_eV": -4.02, "lower_mark_eV": -7.6, "upper_mark_eV": -1.8}}, "shares_within_0.3_eV_of_the_valence_band_top_percent": {"V 3d": 64, "O 2p": 32, "Si 3p": 1, "C 2p": 1, "the rest": 3}, "shares_within_0.3_eV_of_the_conduction_band_bottom_percent": {"V 3d": 78, "O 2p": 17, "Si 3p": 1, "the rest": 4}, "shares_of_the_highest_filled_state_percent": {"V 3d": 60, "O 2p": 38, "the rest": 2}, "shares_of_the_lowest_empty_state_percent": {"V 3d": 80, "O 2p": 14, "Si 3p": 3, "the rest": 4}, "other_spins_edge_below_the_valence_band_top_eV": 1.23, "other_spins_edge_above_the_conduction_band_bottom_eV": 0.75, "top_and_bottom_have_opposite_spins": false}, "ground_state": {"method": "r²SCAN+U", "program": "our DFT code", "energy_above_hull_meV_per_atom": 46, "magnetic_order": "ferromagnetic", "kind_of_order_is_decided_in_this_method": false}, "notes_on_the_results": {"notes": ["The remaining notes are on the crystal's structure and ground state.", "The magnetic order is undecided, since the lowest states are too close to rank with confidence.", "The electrons with a U may settle in several states, and this is the lowest that a search found in this cell."]}, "run_times": {"this_property": ["Our DFT code, r²SCAN+U single point with density of states (24 atoms, 60 k-points, 693-point k-mesh for the density of states, spin-polarised): 98 s on 16 vCPUs (Intel Xeon)."]}}